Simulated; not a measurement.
{"formula": "EuRhIn2", "space_group": "Cmcm", "property": "relaxed structure and formation energy", "method": {"name": "r²SCAN", "program": "dft", "known_error": "On alloys and other crystals with few anions or none in our tests, it missed measured formation enthalpies by 0.05 eV per atom and volumes by 1.5% on average. Its competing phases and elements may have used one too. Put on one zero, their energies agreed within 0.13 meV per atom in nine of ten, but about one magnetic run in fifty ended in another state."}, "notes": ["A learned potential took the relaxation's first steps, and DFT finished it. No distortion of lower symmetry was looked for, except any that an order of spins or orbitals brings, so the crystal may be unstable against one.", "The hull is built from a list of measured and predicted phases of these elements, in the same method. Most of those were relaxed by a learned potential and then loosely by DFT, which in a few left the potential's cell as it was.", "In our tests the cohesive energies of 22 transition metals missed by 0.4 eV per atom on average, and a compound carries its elements' errors in proportion.", "The states at the Fermi level are averaged over about 0.1 eV.", "The formation energy is relative to distorted bcc Eu (antiferromagnetic in r²SCAN), fcc Rh and tetragonal In.", "r²SCAN puts Eu's filled 4f levels too high, which narrows the gap of a compound of divalent Eu or closes it, and its volume can be 5% too small. It also binds trivalent Eu too weakly, by about 0.6 eV for each Eu atom beyond its usual error, in our test against measurement.", "r²SCAN can choose the wrong magnetic order in a metal."], "caution": "Some of these results are doubtful; see the notes after them.", "values": {"formation_energy_eV_per_atom": -0.657, "energy_above_hull_meV_per_atom": 0, "cohesive_energy_eV_per_atom": 3.76, "band_gap_eV": 0.0, "states_at_fermi_level_per_eV_per_atom": 0.71, "unenhanced_sommerfeld_coefficient_mJ_per_K2_per_mol_of_atoms": 1.67, "density_g_per_cm3": 8.8, "volume_Å3_per_atom": 22.86, "magnetic_order": "ferromagnetic", "kind_of_order_is_decided_in_this_method": true, "net_moment_μB_per_formula_unit": 6.93, "dimensions_of_bonding": 3, "is_polar": false, "nearest_neighbours_Å": {"Rh–In": 2.79, "Eu–Rh": 2.89}, "neighbours": {"Eu": "3 Rh (1 at 2.89 and 2 at 3.19 Å) and 10 In (2 at 3.38, 4 at 3.39 and 4 at 3.50 Å)", "Rh": "6 In (4 at 2.79 and 2 at 2.80 Å) and 3 Eu (1 at 2.89 and 2 at 3.19 Å)", "In": "3 Rh (2 at 2.79 and 1 at 2.80 Å), 4 In (2 at 3.13, 1 at 3.18 and 1 at 3.25 Å) and 5 Eu (1 at 3.38, 2 at 3.39 and 2 at 3.50 Å)"}, "lowest_mixture_of_other_formulas": [{"formula": "Eu2Rh2In3", "space_group": "C2/m", "share_of_atoms": 0.583, "formation_energy_eV_per_atom": -0.639, "structure_is_by_analogy": true}, {"formula": "EuIn2", "space_group": "P6_3/mmc", "share_of_atoms": 0.25, "formation_energy_eV_per_atom": -0.647, "structure_is_from": "the Materials Project"}, {"formula": "RhIn", "space_group": "Pm-3m", "share_of_atoms": 0.167, "formation_energy_eV_per_atom": -0.515, "structure_is_from": "the Materials Project"}], "energy_above_that_mixture_meV_per_atom": -37}, "structure": {"cell": {"a": 4.379, "b": 10.414, "c": 8.023}, "sites": [["Eu", "4c", 0, 0.0625, 0.25], ["Rh", "4c", 0, 0.7848, 0.25], ["In", "8f", 0, 0.3494, 0.052]], "relaxed_in": "r²SCAN", "before_relaxation": {"source": "a calculated one from the Materials Project", "space_group": "Cmcm", "cell": {"a": 4.405, "b": 10.448, "c": 8.006}, "sites": [["Eu", "4c", 0, 0.0623, 0.25], ["Rh", "4c", 0, 0.7853, 0.25], ["In", "8f", 0, 0.3489, 0.0523]]}}, "notes_on_the_results": {"notes": ["Learned potentials relaxed some other structures of this formula and put them higher, and DFT didn't calculate them, so one may still be lower. The nearest is in space group Pnma, and is estimated to lie about 15 meV per atom higher.", "The relaxed crystal is itself among the listed phases, one from the Materials Project, and the Materials Project or the COD lists a sample in its space group."]}, "run_times": {"relaxation_and_ground_state": ["r²SCAN single point, 7 runs (8 atoms, spin-polarised): from 16 s (72 k-points) to 31 s (240 k-points, light settings) on 4 vCPUs (AMD EPYC), summing to 2.9 min.", "r²SCAN single point, 11 runs (spin-polarised): from 15 s (16 atoms, 120 k-points, light settings) to 68 s (32 atoms, 80 k-points, light settings) on 16 vCPUs (AMD EPYC), summing to 4.7 min.", "r²SCAN relaxation, 4 runs (spin-polarised): from 23 s (8 atoms, 240 k-points, 7 steps) to 55 s (16 atoms, 288 k-points, 5 steps) on 16 vCPUs (AMD EPYC), summing to 2.3 min.", "r²SCAN single point with band energies (8 atoms, 576 k-points, bands at 222 k-points, spin-polarised): 32 s on 16 vCPUs (AMD EPYC).", "Together these used 2.2 vCPU-hours."]}}